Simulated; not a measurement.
{"formula": "MgRuRh6", "space_group": "P4/mmm", "property": "Bader charges", "method": {"name": "r²SCAN, with Bader's analysis of the density", "program": "our DFT code", "known_error": "In our tests on over 100 crystals, our DFT code's and VASP's mean charges of an element differed by 0.01 e in the median, and by about 0.3 e at most, in perchlorates, where our DFT code's match a calculation with all the electrons."}, "notes": ["Sites are numbered by element in the order of the structure's list, and are given only where an element's atoms differ by 0.05 e or more.", "A Bader charge is not an oxidation state: in a salt it's usually smaller, and in an alloy it also counts how the atoms share the space.", "Our own script averages the atoms' charges, and gives any maximum of the density on a bond between two like atoms of a non-metal or metalloid to those atoms.", "Electrons between the atoms, as in an electride, count as an atom's unless the density has a maximum there."], "values": {"mean_charges_e": {"Mg": 1.61, "Ru": 0.27, "Rh": -0.31}, "charges_of_unlike_sites_e": {"Rh1": -0.59, "Rh2": -0.07, "Rh3": -0.31}, "mean_basin_volumes_Å3": {"Mg": 4.9, "Ru": 13.3, "Rh": 15.5}}, "structure": {"cell": {"a": 3.806, "c": 7.689}, "sites": [["Mg", "1a", 0, 0, 0], ["Ru", "1b", 0, 0, 0.5], ["Rh", "1c", 0.5, 0.5, 0], ["Rh", "1d", 0.5, 0.5, 0.5], ["Rh", "4i", 0, 0.5, 0.2584]], "relaxed_in": "r²SCAN", "starting_structure": "a calculated one from the Alexandria database"}, "ground_state": {"method": "r²SCAN", "program": "our DFT code", "energy_above_hull_meV_per_atom": 28, "magnetic_order": "none"}, "run_times": {"this_property": ["Our DFT code, r²SCAN single point with Bader charges (8 atoms, 810 k-points): 26 s on 4 vCPUs (AMD EPYC)."]}}